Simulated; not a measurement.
{"formula": "CaSb2H2F14", "space_group": "P2_1/c", "property": "spin–orbit splittings at the band edges", "method": {"name": "r²SCAN with spin–orbit coupling", "program": "dft", "known_error": "In our tests on 11 semiconductors with no atom heavier than tellurium, r²SCAN's split-off energies were typically 5% under the measured ones (in Carrier and Wei, arXiv:cond-mat/0403409), while its gaps are usually too narrow, and its spin splittings have had only one test against measurement (Sakano et al., arXiv:1205.3005)."}, "notes": ["The bands, and so the gap, were made self-consistent with spin–orbit coupling, with no atom moved.", "The crystal has an inversion, which with time reversal keeps every level twofold, so no band's spins are split.", "Coordinates of k are in the reciprocal axes of the conventional cell.", "The remaining notes are on the crystal's structure and ground state.", "The gap of a halide in r²SCAN is typically 25 to 35% too narrow, by our tests."], "structure": {"cell": {"a": 9.206, "b": 10.904, "c": 12.252, "beta": 119.14}, "sites": [["Ca", "4e", 0.1127, 0.2492, 0.2903], ["Sb", "2a", 0, 0, 0], ["Sb", "2c", 0, 0, 0.5], ["Sb", "4e", 0.406, 0.7167, 0.4113], ["H", "4e", 0.3263, -0.0032, 0.3648], ["H", "4e", 0.4058, 0.245, 0.734], ["F", "4e", 0.0028, 0.1411, 0.0941], ["F", "4e", 0.0147, 0.0907, 0.6393], ["F", "4e", 0.0457, 0.145, 0.4337], ["F", "4e", 0.0474, 0.0983, 0.8921], ["F", "4e", 0.1776, 0.7491, 0.2947], ["F", "4e", 0.227, 0.521, 0.6065], ["F", "4e", 0.2264, 0.5336, 0.0891], ["F", "4e", 0.2487, 0.0638, 0.3386], ["F", "4e", 0.3055, 0.2111, 0.7271], ["F", "4e", 0.3602, 0.201, 0.9782], ["F", "4e", 0.3585, 0.5496, 0.4005], ["F", "4e", 0.3686, 0.7405, 0.5459], ["F", "4e", 0.4437, 0.6101, 0.9078], ["F", "4e", 0.4515, 0.7008, 0.2766]], "relaxed_in": "r²SCAN", "starting_structure": "a measured one from the Crystallography Open Database"}, "values": {"r²SCAN_gap_without_the_coupling_eV": 6.03, "r²SCAN_gap_with_the_coupling_eV": 6.04, "valence_top_at": "zone-boundary point k = (0.5, 0, 0)", "conduction_bottom_at": "Γ", "valence_spin_splitting_meV": 0, "valence_spin_splitting_coefficient_α_eV_Å": 0, "conduction_spin_splitting_meV": 0, "conduction_spin_splitting_coefficient_α_eV_Å": 0}, "ground_state": {"method": "r²SCAN", "program": "dft", "energy_above_hull_meV_per_atom": 0, "magnetic_order": "none"}, "notes_on_the_results": {"notes": ["Without the coupling, neither edge is a threefold level that lies clear of the other bands, so no split-off energy is given."]}, "run_times": {"this_property": ["r²SCAN+SOC single point with band energies (76 atoms, 12 k-points, with a search for the band edges over many further k-points): 1.9 min on 16 vCPUs (Intel Xeon)."]}}